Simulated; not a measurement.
{"material": "amorphous SiO₂/largely crystalline HfO₂ with an oxide layer of 75% Ta and 25% Mg", "family": "dipole layers between amorphous silica and largely crystalline hafnia", "design": {"dopant": "Mg", "codopant": "Ta", "share": 75}, "added_cations_1e14_per_cm2": {"Mg": 1.81, "Ta": 5.44}, "method": "Learned potentials made this structure. NEP89 quenched the two films, and PET-MAD relaxed them, and then, with every mass set to 25 u, melted the middle of the stack at 5000 K, held it at 3200 K for 4.5 ps, cooled it to 1400 K in 9 ps and then to 100 K, and relaxed it. r²SCAN at 500 eV (PAW, Γ point, dipole correction) then relaxed it for up to 12 steps, towards 0.12 eV/Å. Atoms tagged 0 stayed where the potentials put them, and those tagged 2 moved as one body. The undoped stacks' and crystalline oxides' values were calculated beforehand in the DFT code, with the same PAW files. A threshold shift is the vacuum step of a blank, which is the same stack with a layer of HfO₂, less this stack's.", "check_against_measurements": "This method missed its check: for six elements, differences between mean shifts were 0.32 V off, where 0.25 was allowed and predicting no change gives 0.44. That supports a large change's direction, and not its size. The other quantities are unchecked.", "limits": "There is no silicon channel, gate metal or fixed charge, and the layer was put at the interface by hand. The potentials have no explicit long-range electrostatics. PET-MAD's energies favour large dipoles more than r²SCAN's do, so it probably exaggerates differences between layers. The slab's free faces can set its gap. The melt's height is fixed by an assumed volume for each oxide, which the added thickness mostly repeats.", "note": "This is one small glass. Its step scatters from glass to glass by 0.6 to 1.2 V, depending on the layer, so only the mean of many is a prediction. A state's shares are as the DFT code divides it among the atoms, and another division would give other shares.", "zero_of_the_shifts": "The blank only adds HfO₂ to HfO₂, which should shift nothing, yet its vacuum step lies 0.26 ± 0.05 V from that of the stack with no layer, for an unknown cause. So the zero of these shifts is unsure by about that much, and those from the blank were mostly more negative than the measured ones. This layer's mean shift is negative from the blank and positive from the stack with no layer, so the calculation doesn't show which way it moves a threshold.", "threshold_shift_of_all_cells_V": {"mean": -0.148, "standard_error": 0.067, "cells": 127, "mean_from_the_stack_with_no_layer": 0.116}, "r2SCAN": {"vacuum_step_hafnia_less_silica_eV": 0.021, "slab_gap_eV": 3.333, "highest_filled_state_shares": {"O": 0.96, "Si": 0.0, "Hf": 0.04, "Mg": 0.0, "Ta": 0.0}, "lowest_empty_state_shares": {"O": 0.36, "Si": 0.02, "Hf": 0.03, "Mg": 0.0, "Ta": 0.59}, "threshold_shift_V": -1.546, "largest_force_left_eV_per_angstrom": 0.117, "dopants": {"Mg": {"effective_coordination_number": 4.38, "oxygen_bond_angstrom": 2.028, "share_of_its_oxygens_on_Si": 0.2, "share_of_its_oxygens_on_Hf": 0.6}, "Ta": {"effective_coordination_number": 4.89, "oxygen_bond_angstrom": 1.914, "share_of_its_oxygens_on_Si": 0.32, "share_of_its_oxygens_on_Hf": 0.48}}, "Si_O_Si_bridges": 43, "oxygens_on_one_Si": 10, "O_O_bonds": 0}, "structure_from_the_learned_potentials": {"cell_angstrom": [10.5, 10.5, 29.0], "elements": "O Si Si O O O Si O O O O Si O Si Si O Si Si O O O Si Si O O O O O O O O O Si O O O Si Si O O O Si O O O O Si O Si O Si O O O O Si O O Si Si O O Si Si O O Si O Si O O O Hf O O Hf O O Hf O O O Hf Hf Hf O O Hf O O Hf O O Hf O O O Hf O O O O O O Hf Hf O O O O O O O O O O O Hf Hf O O O O O O Hf Hf O O Hf O O Hf Hf Hf O O O O Hf O Hf Hf Hf O O O Mg O Ta Ta O Ta O Ta O Ta O O Mg O O O O O O O Ta O", "tags": "1101111001111010111110111011011110010100000000110000011001111100100100001221221122211221221112221111111221112112122212211121221222112222211112211111111111111111111111111", "positions_angstrom": [[1.776, 2.546, 9.206], [1.861, 8.129, 9.309], [0.545, 3.571, 8.761], [0.213, 2.374, 12.568], [10.318, 3.826, 10.209], [8.441, 3.347, 12.0], [5.082, 9.401, 13.539], [4.433, 6.752, 5.174], [5.133, 9.379, 5.67], [8.057, 9.455, 9.987], [4.856, 5.496, 9.402], [8.057, 7.974, 10.61], [0.747, 9.518, 12.433], [8.955, 9.348, 6.81], [6.015, 6.761, 12.409], [5.259, 4.156, 5.23], [0.524, 10.002, 13.976], [0.159, 8.112, 11.867], [1.524, 0.668, 14.497], [4.524, 2.132, 9.364], [7.126, 5.468, 12.476], [8.358, 6.497, 8.064], [3.734, 10.084, 10.953], [5.744, 3.279, 12.027], [3.279, 3.553, 11.157], [4.256, 7.725, 7.611], [8.657, 6.798, 9.636], [6.55, 7.549, 11.092], [6.817, 6.023, 7.988], [6.304, 10.454, 13.156], [9.024, 8.07, 11.899], [6.985, 7.694, 17.233], [5.634, 0.94, 9.239], [9.848, 2.943, 7.786], [9.446, 10.3, 8.024], [5.804, 7.9, 13.561], [4.066, 5.213, 5.608], [3.088, 2.327, 10.148], [5.896, 3.523, 7.64], [5.955, 1.586, 5.714], [10.474, 4.151, 5.497], [6.244, 3.152, 6.094], [1.408, 8.662, 7.847], [2.59, 8.597, 5.606], [10.284, 9.016, 5.885], [8.441, 7.936, 7.384], [7.037, 4.05, 11.526], [9.504, 1.285, 10.402], [6.064, 0.06, 6.328], [7.864, 3.404, 5.908], [1.165, 8.214, 6.314], [2.559, 4.74, 5.16], [1.379, 4.453, 7.663], [7.241, 1.276, 9.251], [2.888, 0.959, 11.023], [1.242, 4.994, 6.112], [0.971, 6.608, 6.143], [2.501, 6.637, 9.184], [9.801, 2.657, 11.266], [8.608, 0.358, 9.373], [5.231, 10.387, 10.403], [7.076, 4.252, 9.934], [9.262, 3.897, 6.572], [3.867, 6.323, 8.401], [2.973, 9.08, 9.964], [5.434, 0.229, 7.828], [4.122, 8.143, 6.013], [0.617, 7.995, 10.325], [6.134, 4.733, 8.701], [9.126, 5.378, 7.214], [7.634, 10.082, 6.171], [3.843, 5.244, 7.207], [5.57, 3.662, 16.431], [5.713, 7.609, 22.023], [5.712, 10.332, 21.83], [3.016, 0.82, 16.198], [9.212, 7.608, 22.022], [7.464, 5.122, 23.784], [5.349, 9.086, 16.775], [4.494, 7.334, 16.304], [9.215, 10.332, 21.83], [0.462, 2.682, 23.834], [9.212, 3.829, 23.411], [9.413, 4.518, 19.504], [5.602, 1.423, 19.012], [3.962, 5.123, 23.785], [9.211, 2.358, 22.022], [8.05, 5.966, 16.73], [3.962, 7.931, 23.837], [7.462, 2.681, 23.84], [9.203, 0.602, 19.487], [0.554, 0.95, 20.206], [8.724, 6.541, 14.753], [9.214, 9.078, 23.413], [0.463, 7.931, 23.836], [0.463, 10.373, 23.787], [9.15, 4.361, 17.402], [2.244, 5.287, 19.774], [7.633, 4.051, 19.994], [7.377, 1.132, 20.104], [9.543, 2.513, 18.762], [6.088, 9.743, 18.58], [0.468, 6.224, 20.149], [0.462, 5.123, 23.785], [2.213, 3.828, 23.411], [0.114, 7.564, 18.585], [6.924, 6.739, 20.22], [7.02, 9.748, 15.738], [7.462, 10.371, 23.787], [1.15, 3.9, 19.023], [2.171, 2.733, 15.806], [9.214, 5.082, 21.827], [4.074, 6.011, 20.097], [2.213, 10.331, 21.83], [5.713, 5.083, 21.829], [5.713, 2.358, 22.024], [4.434, 9.86, 14.966], [5.713, 3.829, 23.412], [7.462, 6.494, 22.311], [10.401, 4.61, 14.361], [6.849, 2.526, 17.625], [7.595, 1.975, 15.133], [2.213, 2.357, 22.022], [8.844, 6.424, 18.724], [3.963, 2.682, 23.838], [3.962, 1.242, 22.313], [5.879, 4.932, 19.685], [7.463, 7.93, 23.839], [2.212, 5.082, 21.828], [2.213, 9.078, 23.412], [4.664, 1.735, 16.885], [3.976, 0.878, 20.083], [0.462, 6.493, 22.31], [5.714, 9.079, 23.413], [0.461, 1.243, 22.312], [2.212, 7.609, 22.02], [3.962, 10.372, 23.788], [6.285, 5.21, 17.69], [10.185, 2.457, 15.812], [2.235, 0.06, 19.472], [3.79, 4.572, 17.009], [7.462, 1.243, 22.313], [3.962, 6.494, 22.311], [7.386, 8.21, 19.069], [4.607, 5.932, 12.411], [10.244, 6.967, 16.689], [4.902, 3.255, 19.315], [8.411, 4.72, 13.943], [9.21, 9.032, 19.137], [3.1, 6.199, 16.624], [4.118, 4.132, 12.81], [7.285, 4.472, 15.528], [0.134, 6.744, 14.758], [8.845, 0.616, 17.458], [7.659, 0.3, 14.444], [4.821, 3.734, 14.502], [8.63, 2.42, 16.955], [1.75, 1.015, 17.752], [0.557, 8.656, 14.88], [0.981, 2.754, 17.492], [3.601, 9.826, 17.491], [1.954, 6.126, 15.194], [3.931, 9.41, 12.412], [1.44, 8.832, 19.246], [2.042, 6.557, 18.119], [2.358, 3.928, 13.492], [0.559, 6.913, 12.862], [0.94, 2.983, 14.326], [9.45, 0.003, 14.005]]}, "structure_after_r2SCAN": {"cell_angstrom": [10.5, 10.5, 29.0], "elements": "O Si Si O O O Si O O O O Si O Si Si O Si Si O O O Si Si O O O O O O O O O Si O O O Si Si O O O Si O O O O Si O Si O Si O O O O Si O O Si Si O O Si Si O O Si O Si O O O Hf O O Hf O O Hf O O O Hf Hf Hf O O Hf O O Hf O O Hf O O O Hf O O O O O O Hf Hf O O O O O O O O O O O Hf Hf O O O O O O Hf Hf O O Hf O O Hf Hf Hf O O O O Hf O Hf Hf Hf O O O Mg O Ta Ta O Ta O Ta O Ta O O Mg O O O O O O O Ta O", "tags": "1101111001111010111110111011011110010100000000110000011001111100100100001221221122211221221112221111111221112112122212211121221222112222211112211111111111111111111111111", "positions_angstrom": [[1.773, 2.533, 9.201], [1.857, 8.129, 9.307], [0.545, 3.571, 8.761], [0.249, 2.238, 12.506], [10.323, 3.804, 10.209], [8.472, 3.291, 11.978], [5.162, 9.31, 13.494], [4.433, 6.752, 5.174], [5.133, 9.379, 5.67], [8.047, 9.43, 9.968], [4.865, 5.504, 9.393], [8.076, 7.953, 10.602], [0.866, 9.378, 12.363], [8.955, 9.348, 6.81], [6.039, 6.688, 12.356], [5.259, 4.156, 5.23], [0.682, 9.807, 13.928], [0.182, 8.013, 11.816], [1.678, 0.492, 14.407], [4.519, 2.106, 9.324], [7.132, 5.392, 12.447], [8.358, 6.497, 8.064], [3.731, 10.086, 10.967], [5.785, 3.165, 12.006], [3.354, 3.618, 11.048], [4.256, 7.725, 7.611], [8.674, 6.776, 9.627], [6.574, 7.499, 11.055], [6.817, 6.023, 7.988], [6.404, 10.316, 13.093], [9.046, 8.06, 11.884], [7.129, 7.487, 17.149], [5.631, 0.924, 9.243], [9.848, 2.943, 7.786], [9.446, 10.3, 8.024], [5.848, 7.795, 13.53], [4.066, 5.213, 5.608], [3.102, 2.341, 10.131], [5.896, 3.523, 7.64], [5.955, 1.586, 5.714], [10.474, 4.151, 5.497], [6.244, 3.152, 6.094], [1.408, 8.662, 7.847], [2.59, 8.597, 5.606], [10.284, 9.016, 5.885], [8.441, 7.936, 7.384], [7.058, 3.983, 11.51], [9.512, 1.248, 10.374], [6.064, 0.06, 6.328], [7.864, 3.404, 5.908], [1.165, 8.214, 6.314], [2.559, 4.74, 5.16], [1.379, 4.453, 7.663], [7.239, 1.256, 9.251], [2.931, 0.992, 11.052], [1.242, 4.994, 6.112], [0.971, 6.608, 6.143], [2.509, 6.642, 9.183], [9.834, 2.602, 11.246], [8.601, 0.334, 9.368], [5.225, 10.363, 10.388], [7.073, 4.219, 9.922], [9.262, 3.897, 6.572], [3.867, 6.323, 8.401], [2.932, 9.107, 9.977], [5.434, 0.229, 7.828], [4.122, 8.143, 6.013], [0.577, 7.94, 10.255], [6.134, 4.733, 8.701], [9.126, 5.378, 7.214], [7.634, 10.082, 6.171], [3.843, 5.244, 7.207], [5.681, 3.49, 16.403], [5.912, 7.396, 21.895], [5.911, 10.12, 21.701], [3.156, 0.634, 16.126], [9.412, 7.396, 21.893], [7.664, 4.91, 23.656], [5.483, 8.879, 16.718], [4.615, 7.14, 16.236], [9.414, 10.119, 21.702], [0.661, 2.469, 23.706], [9.412, 3.617, 23.283], [9.603, 4.336, 19.426], [5.814, 1.216, 18.952], [4.161, 4.91, 23.656], [9.41, 2.145, 21.893], [8.209, 5.764, 16.647], [4.161, 7.718, 23.708], [7.662, 2.468, 23.711], [9.411, 0.418, 19.351], [0.752, 0.739, 20.074], [8.863, 6.32, 14.668], [9.413, 8.866, 23.285], [0.663, 7.718, 23.708], [0.663, 10.161, 23.658], [9.338, 4.187, 17.313], [2.44, 5.09, 19.638], [7.818, 3.863, 19.864], [7.586, 0.936, 19.99], [9.722, 2.336, 18.644], [6.26, 9.551, 18.486], [0.661, 6.03, 20.026], [0.661, 4.911, 23.656], [2.413, 3.616, 23.282], [0.297, 7.384, 18.483], [7.108, 6.539, 20.086], [7.117, 9.546, 15.666], [7.662, 10.159, 23.658], [1.323, 3.697, 18.946], [2.301, 2.557, 15.736], [9.414, 4.87, 21.698], [4.264, 5.823, 19.972], [2.413, 10.119, 21.701], [5.913, 4.87, 21.7], [5.913, 2.145, 21.896], [4.526, 9.717, 14.934], [5.913, 3.617, 23.283], [7.662, 6.281, 22.182], [10.552, 4.43, 14.265], [6.987, 2.317, 17.532], [7.732, 1.74, 15.032], [2.413, 2.145, 21.893], [9.031, 6.247, 18.618], [4.162, 2.469, 23.709], [4.162, 1.03, 22.184], [6.056, 4.74, 19.588], [7.663, 7.718, 23.71], [2.411, 4.87, 21.7], [2.412, 8.866, 23.284], [4.792, 1.577, 16.744], [4.162, 0.708, 19.976], [0.661, 6.28, 22.182], [5.913, 8.867, 23.285], [0.661, 1.03, 22.183], [2.412, 7.397, 21.892], [4.162, 10.16, 23.659], [6.444, 5.023, 17.582], [10.314, 2.271, 15.704], [2.443, -0.163, 19.355], [3.898, 4.372, 17.034], [7.661, 1.031, 22.184], [4.162, 6.281, 22.182], [7.575, 8.02, 18.964], [4.608, 5.914, 12.296], [10.416, 6.785, 16.571], [5.094, 3.066, 19.156], [8.546, 4.522, 13.875], [9.396, 8.859, 18.974], [3.238, 5.971, 16.494], [4.206, 4.106, 12.756], [7.5, 4.179, 15.492], [0.289, 6.532, 14.669], [9.002, 0.47, 17.331], [7.802, 0.068, 14.373], [4.937, 3.889, 14.474], [8.752, 2.28, 16.849], [1.867, 0.792, 17.653], [0.792, 8.44, 14.787], [1.104, 2.535, 17.437], [3.764, 9.67, 17.464], [2.116, 5.889, 15.028], [3.977, 9.377, 12.399], [1.639, 8.604, 19.174], [2.184, 6.359, 17.968], [2.5, 3.649, 13.391], [0.563, 6.756, 12.737], [1.064, 2.777, 14.27], [9.614, -0.222, 14.0]]}, "run_times": ["melt and quench of 2 cells with the learned potential PET-MAD, 64 runs (169 atoms): 2,224 to 4,476 s each on 4 vCPUs (AMD EPYC, Intel Xeon).", "r²SCAN relaxation, 128 runs (169 atoms): 119 to 1,225 s each on 16 vCPUs (AMD EPYC, Intel Xeon).", "HSE06 single point, 4 runs (169 atoms): 440 to 830 s each on 16 vCPUs (AMD EPYC, Intel Xeon)."]}